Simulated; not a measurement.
{"formula": "Mo3Al2Si4", "space_group": "C2", "property": "plasma frequency and Fermi velocity", "method": {"name": "r²SCAN", "program": "The DFT code and BoltzTraP2 26.3.1", "known_error": "In our tests on 28 metals, its plasma frequencies missed the measured ones by 13% in the median and were mostly too high, most of all in the magnets Fe and FeSn, at 1.7 and 2.6 times the measured."}, "notes": ["BoltzTraP2 interpolated the bands from 438 irreducible k-points. The sums over the Fermi surface are at 300 K, without spin–orbit coupling. The plasma frequency is Drude's, unscreened. All electrons are taken to have one mean free path λ, which isn't calculated. Correlations that make electrons heavier are left out."], "values": {"plasma_frequency_eV": 2.64, "rms_fermi_velocity_1e5_m_per_s": 2.66, "resistivity_times_mean_free_path_1e-16_ohm_m2": 22.3, "lowest_plasma_frequency_eV": 1.95, "highest_plasma_frequency_eV": 3.51, "resistivity_times_mean_free_path_along_best_axis_1e-16_ohm_m2": 14.4, "resistivity_times_mean_free_path_along_worst_axis_1e-16_ohm_m2": 32.2}, "structure": {"cell": {"a": 4.682, "b": 8.15, "c": 6.544, "beta": 90.12}, "sites": [["Mo", "2a", 0, 0, 0], ["Mo", "4c", 0.2488, 0.7456, 0.3237], ["Al", "4c", 0.2428, 0.4155, 0.3389], ["Si", "2a", 0, 0.3403, 0], ["Si", "2a", 0, 0.6576, 0], ["Si", "4c", 0.2469, 0.5824, 0.6681]], "relaxed_in": "r²SCAN", "starting_structure": "a calculated one from the Materials Project"}, "ground_state": {"method": "r²SCAN", "program": "dft", "energy_above_hull_meV_per_atom": 2, "magnetic_order": "none"}, "notes_on_the_results": {"notes": ["The plasma frequency is 3.51 eV along c, 2.20 along b and 1.95 along a, with a root mean square of 2.64. On their own k-mesh, these sums have 0.52 states per eV and atom at the Fermi level.", "The resistivity times λ is 14.4 × 10⁻¹⁶ Ω m² along c, 29.1 along b and 32.2 along a, with a harmonic mean of 22.3."]}, "run_times": {"this_property": ["r²SCAN single point with band energies, 3 runs (9 atoms, 360 k-points): from 12 s (bands at 171 k-points) to 19 s (bands at 438 k-points) on 16 vCPUs (AMD EPYC), summing to 48 s.", "BoltzTraP2, band interpolation and Boltzmann transport, 2 runs (9 atoms, 3 bands): 3 s (171 irreducible k-points) and 4 s (438 irreducible k-points) on 4 vCPUs (AMD EPYC).", "Together these used 13 vCPU-minutes."]}}